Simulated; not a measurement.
{"formula": "CrNi9Zn2", "space_group": "P4/mmm", "property": "optical response and colour of a metal", "method": {"name": "r²SCAN", "program": "dft", "known_error": "In our tests on 21 metals, its reflectance near 633 nm missed the measured one by 4 percentage points in the median, but by 19 to 28 in copper, TiN and AuAl₂, and in an earlier test by 38 in VN."}, "notes": ["The spectrum is that of independent particles, without local fields or spin–orbit coupling. The free electrons' damping isn't calculated, but taken as 0.1 eV. The transitions between bands are smeared by 0.1 eV, and their lifetimes, which would smooth peaks and dips, are left out.", "A reflectance is a flat surface's at normal incidence, and the colour is that of its mirror reflection in daylight. They and ε are means over polarisations. The film is free-standing and has that mean ε, and the sunlight is AM1.5G. The sphere is far smaller than the wavelength, and a value for a range is a mean over photon energy.", "These are the figures of the magnetic order that is given, and can change much with that order. The plasma energy and colour can be far off if the moments are false.", "The lowest plasmon is taken as the first energy at which ε₁ rises through zero with an ε₂ under 2, or under 5 if that zero is sharp. The strongest peak of energy loss can lie far higher. Over 8 eV ε₁ often grazes zero, so the plasmon can be many eV wide, and another zero could have counted. Its energy hasn't been tested against measurement.", "The remaining notes are on the crystal's structure and ground state.", "r²SCAN puts the magnetic metals Cr, Fe and Co too low in energy beside many of their compounds, so one that has been made can seem unstable, most of all where that element is among its competing phases.", "r²SCAN can give a metal moments that are too large, or that the real one lacks, and can choose the wrong order."], "values": {"unscreened_plasma_energy_of_free_electrons_eV": 3.48, "least_unscreened_plasma_energy_over_polarisations_eV": 2.59, "polarisation_of_plasmon_and_onset": "across c", "lowest_plasmon_eV": 11.33, "interband_onset_eV": null, "reflectance_percent": {"450 nm": 62, "550 nm": 70, "633 nm": 73, "650 nm": 73}, "permittivity_at_633_nm": {"ε1": -18, "ε2": 27}, "interband_ε2": {"0.5 eV": 88, "0.75 eV": 81, "1 eV": 68, "1.25 eV": 56, "1.5 eV": 50, "2 eV": 25, "3 eV": 12, "5 eV": 5.7}, "plasmonic_quality_−ε1/ε2_at_633_nm": 0.69, "colour_CIELAB": {"L*": 87, "a*": 0, "b*": 6, "C*": 6}, "sunlight_absorbed_by_an_opaque_piece_percent": 30, "daylight_through_a_10_nm_film_percent": 18, "width_of_hyperbolic_range_eV": 0.0, "absorption_of_a_small_sphere_in_water_um2_per_um3": {"400 to 700 nm": 13, "700 to 1350 nm": 2.7}, "mean_interband_ε2_from_800_to_2500_nm": 68}, "structure": {"cell": {"a": 3.523, "c": 10.604}, "sites": [["Cr", "1a", 0, 0, 0], ["Ni", "1c", 0.5, 0.5, 0], ["Ni", "2e", 0, 0.5, 0.5], ["Ni", "2h", 0.5, 0.5, 0.3327], ["Ni", "4i", 0, 0.5, 0.1648], ["Zn", "2g", 0, 0, 0.3341]], "relaxed_in": "r²SCAN", "starting_structure": "a calculated one from the Alexandria database"}, "ground_state": {"method": "r²SCAN", "program": "dft", "energy_above_hull_meV_per_atom": 6, "magnetic_order": "ferrimagnetic"}, "notes_on_the_results": {"notes": ["The free electrons' plasma energy is 3.48 eV (3.9 across c and 2.6 along c). The plasmon is given for light polarised across c, where the crystal conducts best. With the transitions between bands, the lowest plasmon lies at 11.33 eV, where that polarisation's ε₁ rises through zero and ε₂, with the free electrons' part, is 1.8.", "For light polarised across c, the ε₂ of the transitions between bands is already over 1 at 0.3 eV, the lowest energy that is looked at, so no onset is given. A clear window, in which it stays under 1 just above the plasmon, is looked for only where the plasmon lies under 5 eV.", "The absorption of a small sphere of it in water has no strong, clear peak between 0.5 and 5 eV, but rises to 81 μm² per μm³ by 5 eV. The sphere's plasmon needs ε₁ near −3.5 and a small ε₂.", "From 0.3 eV, the lowest energy that is looked at, to 1.20 eV, ε₁ is negative for one polarisation and positive for another. But to count as hyperbolic it has to be larger in size than ε₂ in both, and no such range is 0.05 eV wide. Within that stretch it comes nearest at 0.44 eV, where ε is −29 + 111i across c and 23 + 94i along c."]}, "run_times": {"this_property": ["r²SCAN single point with independent-particle optics (12 atoms, 726 k-points, 363-point k-mesh for the optics, 197 bands, k·p interpolation between the k-points, spin-polarised): 3.4 min on 16 vCPUs (Intel Xeon)."]}}